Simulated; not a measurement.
{"formula": "BaAg2GeSe2S2", "space_group": "C2", "property": "electric field gradients and quadrupole couplings", "method": {"name": "r²SCAN+rVV10", "program": "dft", "known_error": "In our tests on 74 crystals, 83 quadrupole couplings of various elements lay typically 10% from the measured ones, and within 25% four times in five, though small ones can be far off."}, "notes": ["The gradients are for atoms at rest. Vzz is the tensor's principal value of largest size. A coupling is the size of eQVzz/h, for the isotope's tabulated quadrupole moment Q (Stone, IAEA, INDC(NDS)-0833, 2021).", "The remaining notes are on the crystal's structure and ground state.", "r²SCAN+rVV10 puts Cu's and Ag's filled d levels too high, so such a compound's gap is typically 0.6 to 1.1 eV too narrow, and can close."], "values": {"sites": {"Ag": {"Vzz_1e21_V_per_m2": -12.7, "asymmetry": 0.63}, "Ba": {"Vzz_1e21_V_per_m2": -3.52, "asymmetry": 0.22, "isotope": "137Ba", "quadrupole_coupling_size_MHz": 20.1, "highest_NQR_line_MHz": 10.1}, "Ge": {"Vzz_1e21_V_per_m2": 1.69, "asymmetry": 0.27, "isotope": "73Ge", "quadrupole_coupling_size_MHz": 8.03, "highest_NQR_line_MHz": 1.33}, "Se": {"Vzz_1e21_V_per_m2": 28.7, "asymmetry": 0.68}, "S": {"Vzz_1e21_V_per_m2": 12.6, "asymmetry": 0.68, "Vzz_axis": "towards a neighbouring Ge", "isotope": "33S", "quadrupole_coupling_size_MHz": 21.2, "highest_NQR_line_MHz": 11.4}}}, "structure": {"cell": {"a": 10.664, "b": 6.895, "c": 7.103, "beta": 130.57}, "sites": [["Ag", "4c", 0.1914, 0, 0.6772], ["Ba", "2a", 0, 0.9782, 0], ["Ge", "2b", 0, 0.5046, 0.5], ["Se", "4c", 0.1553, 0.3035, 0.8532], ["S", "4c", 0.1634, 0.6864, 0.4805]], "relaxed_in": "r²SCAN+rVV10", "starting_structure": "a calculated one from the Open Quantum Materials Database"}, "ground_state": {"method": "r²SCAN+rVV10", "program": "dft", "energy_above_hull_meV_per_atom": 4, "magnetic_order": "none"}, "notes_on_the_results": {"notes": ["By Löwdin's projections, S's p orbital along the axis of Vzz holds 1.32 electrons, and the two across it 1.71 each on average. These counts move charge from anions to cations, so they compare only between sites with like neighbours, and to about 0.03 electron. In our tests such counts followed large changes of a gradient, but not always those of about 10%."]}, "run_times": {"this_property": ["r²SCAN+rVV10 single point with electric field gradients (8 atoms, 192 k-points): 31 s on 4 vCPUs (AMD EPYC).", "r²SCAN+rVV10 single point (8 atoms, 192 k-points): 41 s on 4 vCPUs (AMD EPYC).", "Together these used 4.8 vCPU-minutes."]}}